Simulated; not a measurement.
{"formula": "BaAlF5", "space_group": "P2_1", "property": "infrared spectrum", "method": {"name": "r²SCAN, from the harmonic vibrations at Γ and the Born charges", "program": "dft", "known_error": "In our tests of r²SCAN on 200 measured infrared and Raman lines of 41 crystals, half of the frequencies were within 1.6% and nine in ten within 7%, soft ones worst, but no intensity was compared with a measurement."}, "notes": ["By symmetry, the optical modes are 41A + 40B, seen in both Raman and infrared spectra.", "Only a few kinds of bond are examined in naming a mode's motion, so it may also stretch others.", "The lines are at their harmonic, transverse frequencies. Stability away from Γ wasn't calculated. Intensities are areas, averaged over directions and for a mole of the formula as it's written. A relative one has the largest as 100. Brackets give the direction of the field that is absorbed. Only the main shares of the kinetic energy are given.", "The remaining notes are on the crystal's structure and ground state.", "A real form can lie above another if it is made at high pressure or temperature. DFT can also misrank two forms, as r²SCAN puts rutile above anatase, and hcp Co above bcc.", "The gap of a halide in r²SCAN is typically 25 to 35% too narrow, by our tests."], "caution": "Some of these results are doubtful; see the notes after them.", "values": {"infrared_active_lines": 81, "strongest_line_cm-1": 677, "its_intensity_km_per_mol": 247, "total_intensity_km_per_mol": 2008, "highest_polar_longitudinal_frequency_cm-1": 743, "lines": [{"frequency_cm-1": 42, "symmetry": "A (∥ b)", "relative_intensity": 0, "raman_active": true, "kinetic_energy": "F 55%, Ba 41%"}, {"frequency_cm-1": 52, "symmetry": "B (⊥ b)", "relative_intensity": 7, "raman_active": true, "kinetic_energy": "F 51%, Ba 44%"}, {"frequency_cm-1": 56, "symmetry": "A (∥ b)", "relative_intensity": 1, "raman_active": true, "kinetic_energy": "F 47%, Ba 45%"}, {"frequency_cm-1": 60, "symmetry": "B (⊥ b)", "relative_intensity": 3, "raman_active": true, "kinetic_energy": "F 74%, Ba 24%"}, {"frequency_cm-1": 64, "symmetry": "A (∥ b)", "relative_intensity": 4, "raman_active": true, "kinetic_energy": "F 66%, Ba 29%"}, {"frequency_cm-1": 71, "symmetry": "A (∥ b)", "relative_intensity": 0, "raman_active": true, "kinetic_energy": "Ba 63%, F 34%"}, {"frequency_cm-1": 74, "symmetry": "B (⊥ b)", "relative_intensity": 4, "raman_active": true, "kinetic_energy": "Ba 71%, F 28%"}, {"frequency_cm-1": 76, "symmetry": "A (∥ b)", "relative_intensity": 3, "raman_active": true, "kinetic_energy": "Ba 61%, F 32%"}, {"frequency_cm-1": 83, "symmetry": "A (∥ b)", "relative_intensity": 0, "raman_active": true, "kinetic_energy": "Ba 88%"}, {"frequency_cm-1": 87, "symmetry": "A (∥ b)", "relative_intensity": 0, "raman_active": true, "kinetic_energy": "Ba 78%, F 19%"}, {"frequency_cm-1": 87, "symmetry": "B (⊥ b)", "relative_intensity": 15, "raman_active": true, "kinetic_energy": "Ba 57%, F 41%"}, {"frequency_cm-1": 95, "symmetry": "B (⊥ b)", "relative_intensity": 8, "raman_active": true, "kinetic_energy": "Ba 61%, F 36%"}, {"frequency_cm-1": 104, "symmetry": "A (∥ b)", "relative_intensity": 16, "raman_active": true, "kinetic_energy": "F 57%, Ba 39%"}, {"frequency_cm-1": 104, "symmetry": "B (⊥ b)", "relative_intensity": 4, "raman_active": true, "kinetic_energy": "F 61%, Ba 34%"}, {"frequency_cm-1": 108, "symmetry": "B (⊥ b)", "relative_intensity": 3, "raman_active": true, "kinetic_energy": "Ba 69%, F 28%"}, {"frequency_cm-1": 110, "symmetry": "A (∥ b)", "relative_intensity": 1, "raman_active": true, "kinetic_energy": "F 90%"}, {"frequency_cm-1": 113, "symmetry": "B (⊥ b)", "relative_intensity": 14, "raman_active": true, "kinetic_energy": "F 51%, Ba 45%"}, {"frequency_cm-1": 124, "symmetry": "A (∥ b)", "relative_intensity": 9, "raman_active": true, "kinetic_energy": "F 61%, Ba 33%"}, {"frequency_cm-1": 124, "symmetry": "A (∥ b)", "relative_intensity": 4, "raman_active": true, "kinetic_energy": "F 72%, Ba 24%"}, {"frequency_cm-1": 134, "symmetry": "B (⊥ b)", "relative_intensity": 15, "raman_active": true, "kinetic_energy": "F 74%, Ba 16%"}, {"frequency_cm-1": 141, "symmetry": "A (∥ b)", "relative_intensity": 9, "raman_active": true, "kinetic_energy": "F 77%, Ba 17%"}, {"frequency_cm-1": 147, "symmetry": "B (⊥ b)", "relative_intensity": 8, "raman_active": true, "kinetic_energy": "F 67%, Ba 23%"}, {"frequency_cm-1": 150, "symmetry": "B (⊥ b)", "relative_intensity": 6, "raman_active": true, "kinetic_energy": "F 78%, Ba 15%"}, {"frequency_cm-1": 155, "symmetry": "A (∥ b)", "relative_intensity": 5, "raman_active": true, "kinetic_energy": "F 88%"}, {"frequency_cm-1": 163, "symmetry": "B (⊥ b)", "relative_intensity": 15, "raman_active": true, "kinetic_energy": "F 76%, Ba 16%"}, {"frequency_cm-1": 178, "symmetry": "A (∥ b)", "relative_intensity": 0, "raman_active": true, "kinetic_energy": "F 90%"}, {"frequency_cm-1": 178, "symmetry": "B (⊥ b)", "relative_intensity": 8, "raman_active": true, "kinetic_energy": "F 87%"}, {"frequency_cm-1": 205, "symmetry": "A (∥ b)", "relative_intensity": 0, "raman_active": true, "kinetic_energy": "F 90%"}, {"frequency_cm-1": 209, "symmetry": "B (⊥ b)", "relative_intensity": 0, "raman_active": true, "kinetic_energy": "F 92%"}, {"frequency_cm-1": 214, "symmetry": "A (∥ b)", "relative_intensity": 0, "raman_active": true, "kinetic_energy": "F 96%"}, {"frequency_cm-1": 216, "symmetry": "B (⊥ b)", "relative_intensity": 2, "raman_active": true, "kinetic_energy": "F 97%"}, {"frequency_cm-1": 223, "symmetry": "A (∥ b)", "relative_intensity": 0, "raman_active": true, "kinetic_energy": "F 87%"}, {"frequency_cm-1": 226, "symmetry": "B (⊥ b)", "relative_intensity": 1, "raman_active": true, "kinetic_energy": "F 94%"}, {"frequency_cm-1": 231, "symmetry": "A (∥ b)", "relative_intensity": 0, "raman_active": true, "kinetic_energy": "F 86%"}, {"frequency_cm-1": 235, "symmetry": "B (⊥ b)", "relative_intensity": 0, "raman_active": true, "kinetic_energy": "F 89%"}, {"frequency_cm-1": 245, "symmetry": "A (∥ b)", "relative_intensity": 0, "raman_active": true, "kinetic_energy": "F 95%"}, {"frequency_cm-1": 254, "symmetry": "B (⊥ b)", "relative_intensity": 0, "raman_active": true, "kinetic_energy": "F 96%"}, {"frequency_cm-1": 255, "symmetry": "A (∥ b)", "relative_intensity": 0, "raman_active": true, "kinetic_energy": "F 99%"}, {"frequency_cm-1": 260, "symmetry": "B (⊥ b)", "relative_intensity": 1, "raman_active": true, "kinetic_energy": "F 92%"}, {"frequency_cm-1": 272, "symmetry": "A (∥ b)", "relative_intensity": 0, "raman_active": true, "kinetic_energy": "F 96%"}, {"frequency_cm-1": 275, "symmetry": "B (⊥ b)", "relative_intensity": 1, "raman_active": true, "kinetic_energy": "F 88%"}, {"frequency_cm-1": 290, "symmetry": "B (⊥ b)", "relative_intensity": 3, "raman_active": true, "kinetic_energy": "F 95%"}, {"frequency_cm-1": 297, "symmetry": "A (∥ b)", "relative_intensity": 0, "raman_active": true, "kinetic_energy": "F 96%"}, {"frequency_cm-1": 325, "symmetry": "A (∥ b)", "relative_intensity": 0, "raman_active": true, "kinetic_energy": "F 78%, Al 22%"}, {"frequency_cm-1": 330, "symmetry": "B (⊥ b)", "relative_intensity": 60, "raman_active": true, "kinetic_energy": "F 76%, Al 24%"}, {"frequency_cm-1": 342, "symmetry": "A (∥ b)", "relative_intensity": 7, "raman_active": true, "kinetic_energy": "F 93%"}, {"frequency_cm-1": 344, "symmetry": "B (⊥ b)", "relative_intensity": 11, "raman_active": true, "kinetic_energy": "F 93%"}, {"frequency_cm-1": 348, "symmetry": "B (⊥ b)", "relative_intensity": 2, "raman_active": true, "kinetic_energy": "F 94%"}, {"frequency_cm-1": 350, "symmetry": "A (∥ b)", "relative_intensity": 2, "raman_active": true, "kinetic_energy": "F 90%"}, {"frequency_cm-1": 352, "symmetry": "B (⊥ b)", "relative_intensity": 21, "raman_active": true, "kinetic_energy": "F 84%, Al 15%"}, {"frequency_cm-1": 363, "symmetry": "B (⊥ b)", "relative_intensity": 1, "raman_active": true, "kinetic_energy": "F 98%"}, {"frequency_cm-1": 364, "symmetry": "A (∥ b)", "relative_intensity": 1, "raman_active": true, "kinetic_energy": "F 92%"}, {"frequency_cm-1": 373, "symmetry": "A (∥ b)", "relative_intensity": 0, "raman_active": true, "kinetic_energy": "F 83%, Al 17%"}, {"frequency_cm-1": 385, "symmetry": "A (∥ b)", "relative_intensity": 10, "raman_active": true, "kinetic_energy": "F 76%, Al 24%"}, {"frequency_cm-1": 385, "symmetry": "B (⊥ b)", "relative_intensity": 15, "raman_active": true, "kinetic_energy": "F 79%, Al 20%"}, {"frequency_cm-1": 395, "symmetry": "B (⊥ b)", "relative_intensity": 9, "raman_active": true, "kinetic_energy": "F 81%, Al 18%"}, {"frequency_cm-1": 395, "symmetry": "A (∥ b)", "relative_intensity": 0, "raman_active": true, "kinetic_energy": "F 81%, Al 19%"}, {"frequency_cm-1": 409, "symmetry": "A (∥ b)", "relative_intensity": 7, "raman_active": true, "kinetic_energy": "F 82%, Al 17%"}, {"frequency_cm-1": 415, "symmetry": "B (⊥ b)", "relative_intensity": 6, "raman_active": true, "kinetic_energy": "F 83%, Al 16%"}, {"frequency_cm-1": 422, "symmetry": "B (⊥ b)", "relative_intensity": 5, "raman_active": true, "kinetic_energy": "F 91%"}, {"frequency_cm-1": 422, "symmetry": "A (∥ b)", "relative_intensity": 3, "raman_active": true, "kinetic_energy": "F 83%, Al 16%"}, {"frequency_cm-1": 445, "symmetry": "A (∥ b)", "relative_intensity": 0, "raman_active": true, "kinetic_energy": "F 97%", "motion": "stretches Al–F"}, {"frequency_cm-1": 446, "symmetry": "B (⊥ b)", "relative_intensity": 12, "raman_active": true, "kinetic_energy": "F 92%", "motion": "stretches Al–F"}, {"frequency_cm-1": 451, "symmetry": "A (∥ b)", "relative_intensity": 0, "raman_active": true, "kinetic_energy": "F 92%", "motion": "stretches Al–F"}, {"frequency_cm-1": 454, "symmetry": "B (⊥ b)", "relative_intensity": 5, "raman_active": true, "kinetic_energy": "F 95%", "motion": "stretches Al–F"}, {"frequency_cm-1": 504, "symmetry": "A (∥ b)", "relative_intensity": 12, "raman_active": true, "kinetic_energy": "F 81%, Al 19%", "motion": "stretches Al–F"}, {"frequency_cm-1": 519, "symmetry": "B (⊥ b)", "relative_intensity": 0, "raman_active": true, "kinetic_energy": "F 87%", "motion": "stretches Al–F"}, {"frequency_cm-1": 554, "symmetry": "A (∥ b)", "relative_intensity": 0, "raman_active": true, "kinetic_energy": "F 54%, Al 46%", "motion": "stretches Al–F"}, {"frequency_cm-1": 554, "symmetry": "B (⊥ b)", "relative_intensity": 98, "raman_active": true, "kinetic_energy": "F 55%, Al 45%", "motion": "stretches Al–F"}, {"frequency_cm-1": 580, "symmetry": "A (∥ b)", "relative_intensity": 12, "raman_active": true, "kinetic_energy": "F 75%, Al 25%", "motion": "stretches Al–F"}, {"frequency_cm-1": 580, "symmetry": "B (⊥ b)", "relative_intensity": 59, "raman_active": true, "kinetic_energy": "F 75%, Al 25%", "motion": "stretches Al–F"}, {"frequency_cm-1": 583, "symmetry": "A (∥ b)", "relative_intensity": 0, "raman_active": true, "kinetic_energy": "Al 57%, F 43%", "motion": "stretches Al–F"}, {"frequency_cm-1": 590, "symmetry": "B (⊥ b)", "relative_intensity": 35, "raman_active": true, "kinetic_energy": "Al 55%, F 45%", "motion": "stretches Al–F"}, {"frequency_cm-1": 597, "symmetry": "B (⊥ b)", "relative_intensity": 56, "raman_active": true, "kinetic_energy": "F 78%, Al 22%", "motion": "stretches Al–F"}, {"frequency_cm-1": 598, "symmetry": "A (∥ b)", "relative_intensity": 16, "raman_active": true, "kinetic_energy": "F 80%, Al 20%", "motion": "stretches Al–F"}, {"frequency_cm-1": 625, "symmetry": "A (∥ b)", "relative_intensity": 33, "raman_active": true, "kinetic_energy": "F 58%, Al 42%", "motion": "stretches Al–F"}, {"frequency_cm-1": 644, "symmetry": "B (⊥ b)", "relative_intensity": 0, "raman_active": true, "kinetic_energy": "Al 50%, F 50%", "motion": "stretches Al–F"}, {"frequency_cm-1": 652, "symmetry": "A (∥ b)", "relative_intensity": 4, "raman_active": true, "kinetic_energy": "Al 59%, F 41%", "motion": "stretches Al–F"}, {"frequency_cm-1": 671, "symmetry": "B (⊥ b)", "relative_intensity": 31, "raman_active": true, "kinetic_energy": "Al 59%, F 41%", "motion": "stretches Al–F"}, {"frequency_cm-1": 677, "symmetry": "A (∥ b)", "relative_intensity": 100, "raman_active": true, "kinetic_energy": "Al 60%, F 40%", "motion": "stretches Al–F"}, {"frequency_cm-1": 731, "symmetry": "B (⊥ b)", "relative_intensity": 3, "raman_active": true, "kinetic_energy": "Al 62%, F 38%", "motion": "stretches Al–F"}]}, "structure": {"cell": {"a": 5.257, "b": 9.672, "c": 7.383, "beta": 91.17}, "sites": [["Ba", "2a", 0.0147, 0, 0.387], ["Ba", "2a", 0.4856, 0.3459, 0.1401], ["Al", "2a", 0.017, 0.6308, 0.0758], ["Al", "2a", 0.4745, 0.2356, 0.6311], ["F", "2a", 0.0128, 0.7593, 0.9019], ["F", "2a", 0.0475, 0.5141, 0.2585], ["F", "2a", 0.2, 0.2453, 0.7953], ["F", "2a", 0.2306, 0.5331, 0.9424], ["F", "2a", 0.2496, 0.0497, 0.0307], ["F", "2a", 0.2475, 0.252, 0.448], ["F", "2a", 0.2735, 0.7369, 0.5279], ["F", "2a", 0.2949, 0.7296, 0.1749], ["F", "2a", 0.4407, 0.0555, 0.6376], ["F", "2a", 0.4882, 0.4171, 0.6588]], "relaxed_in": "r²SCAN", "starting_structure": "a measured one from the Crystallography Open Database"}, "ground_state": {"method": "r²SCAN", "program": "dft", "energy_above_hull_meV_per_atom": 9, "magnetic_order": "none"}, "notes_on_the_results": {"notes": ["The second strongest line, at 554 cm⁻¹, is 98% as strong as the strongest, so a small error could make them change places.", "The Born charges, as means over directions and each element's atoms, are 2.65 for Ba, 2.86 for Al and −1.10 for F. A line's dipole needn't follow from the mean Born charges, since their principal values run from −1.52 to −0.78 for F.", "The remaining notes are on the crystal's structure and ground state.", "The crystal lies 9 meV per atom above another structure of this formula, a measured one (COD 1000129) in space group P2_12_12_1."]}, "run_times": {"this_property": ["r²SCAN DFPT Γ-point phonons, permittivity and Born charges with their ground state (28 atoms, 24 k-points, further k-points of its own for the field's response): 80 s on 16 vCPUs (AMD EPYC)."]}}